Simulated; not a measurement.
{"film": "Al3Ti", "face": "Al₃Ti(110)", "precursor": "TiI4", "co_reactants": ["AlI3", "H2"], "about": "A calculated cycle of thermal atomic layer deposition (ALD), in growth on one face of the film itself, so it says nothing of nucleation on another material. Its values are calculated, and use a measurement only where they say so. The precursor and the process may never have been tried, and volatility wasn't calculated. * marks an adsorbed species, (g) a gas and (s) a solid. Formulas show which atoms are joined, and no multiple bonds.", "caveat": "In rev-vdW-DF2's tests of this slab with Cl, CO and an adatom, a finer k-mesh than the energies' moved an energy of adsorption by up to 0.03 eV (1.9%), a wider cell (where the site was the same) by 0.007 eV (0.5%), and more held layers by 0.07 eV (4.5%), where the percentages are of those energies' mean size.", "series": ["Thermal ALD on Al₃Ti(110) with AlI3 and then H2, in which the metal's precursor changes", "Thermal ALD on Al₃Ti(110) from TiI4, in which the co-reactant changes", "Thermal ALD from TiI4 and AlI3 and then H2, in which the film or its face changes"], "conditions": "TiI4 at 10 Pa for 2 s, then AlI3 at 100 Pa for 10 s, then H2 at 100 Pa for 10 s, each followed by 5 s in vacuum. Single AlI3 units are in equilibrium with larger molecules, which are taken to land as such units with no barrier.", "method": {"slab": "The slab was cut from the crystal at rev-vdW-DF2's lattice (a = 3.833, c = 8.610 Å), and is 8.1 Å thick, with its lowest 57% of atoms held and Al outermost. In rev-vdW-DF2 it had the lowest surface energy of 23 endings of 9 low-index faces that aren't polar, each in its smallest cell, at chemical potentials midway between those of the film's equilibria with its two neighbouring solids.", "dft": "Plane-wave PAW DFT in our DFT code. Each adsorbed fragment and each step was calculated alone on a slab about 11 to 14 Å wide. Learned potentials proposed poses and paths, and rev-vdW-DF2 gave the structures and the adsorbates' harmonic vibrations. r²SCAN+rVV10, optB88-vdW and RPBE are single points on those. optB88-vdW is close kin to rev-vdW-DF2, so their agreement shows little. RPBE has no dispersion, and can leave a molecule unbound on those structures, which acts as a false barrier to its landing, so its kinetics means little for bulky precursors.", "network": "The steps were listed by rule: the loss of each ligand, the scissions of small fragments, chosen transfers of H and of ligands, and the ways to volatile products. A step outside that list may be faster. A metal complex or silane that any of our cycles doses is taken only in the pose in which it lands, even where a step makes it on the face. Some have a form that is lower by 0.2 to about 2 eV, so such a step can be far too slow. The co-reactant by itself runs on all this cycle's steps, which depend on the precursor's ligands, so its own deposit, and whether growth counts as self-limited, can differ greatly between cycles on one face.", "rates": "Harmonic transition-state theory, on the adsorbates' own modes less a saddle's lowest, with those under 50 cm⁻¹ raised to that, and ideal gases with their full entropy. There's no tunnelling, and equivalent paths count once. Diffusion and a molecule's landing in its adsorbed state are assumed to have no barrier. An atom joins or leaves a solid, with no barrier, as a bare adatom. On a flat face a lone one usually lies well above the solid, so the last ligand may leave more easily at a real step or island. A metal atom can also do so with one of the face's O, as at a kink, and in a further run with one halogen. Either can give etching, which may or may not be real. Where DFT's layers of a compound film's own elements, or of Al or Zn, gather into islands, atoms also pass straight between those and the solids, which can speed etching as well as growth, though a step's values are a lone adatom's. Other atoms first have to leave theirs.", "simulation": "Our own mean-field rate equations, with 15 sites a nm² and nothing fitted to measurements, ran from the clean face for up to 100 cycles. Residues can go on building up for thousands, so even a growth that isn't marked as still changing may later fall, or stop. By-products never return, one with a metal, Si or B but no C or H leaves no faster than its vapour pressure in that functional allows (where it isn't also a reactant, and the calculated solids and 100 Pa of O2 can make it up; RPBE's is often many powers of ten above the others', and can give false etching), and the face keeps its structure. In a cycle, residues stay on top and block the face, and a solid that their chemical potentials favour is only noted. The precursor was also run by itself, on the steps that all its cycles on this face share, and once more with its metal's carbides, nitrides, oxides and phosphides free to grow and one atomic layer of the film within reach. Any carbon of its own can also become graphite, with no barrier, in a third such run, and in no other. In those three its own O, and its N except on a nitride, are crowded as its other fragments are. No other solid has a surface of its own, so the model can miss the growth of an oxide that ends a real window. The cycles ended sooner only where they repeated exactly, or were very slow to integrate. Any others are marked as still changing if their deposit varied by over 5% plus 0.005 atoms a nm² in the last 30, unless they swing. A swing's mean can depend on the time steps. The metal and each calculated compound of the film's two elements can grow, with no barrier to nucleation or to mixing, though a bare metal atom reaches a compound only through its pure solid, and one atomic layer of the earlier film can react in each cycle, or in the whole of a reactant's run by itself. Many windows rest on that depth. Bare foreign adatoms that are under 1e-20 a site name no solid, unless the face also holds islands of them, or bare carbon chains. A gas whose solids weren't calculated is assumed to have another halide's vapour pressure: TiI3 takes TiBr3's. In rev-vdW-DF2 at 300 °C, 37 pairs of one metal's like chlorides, bromides and iodides, of which at least one was under 100 Pa, differed by a mean 0.8 powers of ten (6% of the free energy of vaporisation), and Mo's and Rh's fluorides by up to 4.", "crowding": "A fragment's binding weakens as in DFT's layers of it, or of one with the same two or more atoms other than H, and steeply beyond the densest, which a small cell can make too sharp for a large ligand. Any other, and NH3, is raised by the layer's spreading pressure times its van der Waals footprint, and if it's volatile by at most its binding. Any attraction in DFT's layers is left out, unless single atoms gather into islands. A gas with a calculated vapour pressure counts as volatile above 1e-4 Pa, a sharp switch that can itself start or stop the growth. Only this cycle's own layers lend their curves, so another cycle on this face may crowd the same fragment differently. A molecule that may lie on top of the layer takes almost no room, so one that evaporates slowly can pile up past a layer. A metal complex's saddle is raised as its reactants are, and any other by the mean of its two sides. There are no hydrogen bonds between unlike species, so NH3 and H2O are hindered too much. In 5678 of our rev-vdW-DF2 calculations of a fragment or a saddle in a layer of another, made after this rule was chosen, the mean rise was 0.52 eV, and 0.80 eV by this rule, whose mean error was 0.50 eV (77% of the rises' mean size). 40% of those layers were of O, CO, Cl or F, and 75% on pure metals. A full layer can jam, since a step's products need their whole size in it, which can give a false lack of growth. Growth can be very sensitive to those sizes: making one residue 7% smaller cut one cycle's a hundredfold, and giving fragments that differ only in H their own sizes, in place of one, moved some onsets by over 200 K, in several functionals alike. The model also assumes that H crowds only H, that bare metal atoms crowd only each other, that a co-reactant's own O, N, halogen, Si, B, Al or Zn species crowd only each other (but for O beside a halide or oxide precursor), and that all the rest crowd each other. In DFT's layers those groups do crowd each other. The assumption stands in for a real layer's defects and for reactions on top of it, so the groups' amounts can add up to more than a real face holds. One further run has a single group."}, "checks_against_measurements": ["This model missed our pass mark against published processes (70% of each outcome right, and temperatures within 50 K, better than guessing their median and 75% in order). So did an earlier version, whose cases guided its changes. It ran at its own doses, on flat faces, and is fitted to no case, but wasn't built blind to any. Growth counted, self-limited or not, at any temperature that the paper tried, unless one foreign solid stayed favoured. The figures are rev-vdW-DF2's. Its new cases are too few for a pass. Of 6 processes that grew the metal, it grew it in 3, but all of those are just old cases with one more dose. In 6 that grew an oxide or a nitride, it grew no metal, but nothing else either. For 7 precursors, its temperatures of decomposition were a mean 219 K from the published ones (42% of the absolute temperature; +162 K with its sign), or 120 K (23%; +40 K) if their carbon can become graphite, against 85 K for guessing their median. Many of the published ones are only upper bounds, and one is disputed. On the old cases, which are no test of the changes, it grew the metal in 19 of the 24 that did (RPBE in 4, and rev-vdW-DF2 in 2 if every adsorbate crowds every other), and wrongly in 3 of the 11 that didn't. It was off by 78 K (16%; +58 K) in 18 lowest reported temperatures of growth, against 47 K for guessing, and by 267 K (50%; +255 K) in 8 of decomposition, or 126 K (24%; +37 K) with graphite, against 86 K. Temperatures outside 50 to 650 °C count as those ends, and without graphite 9 of the 15 precursors didn't decompose below 650 °C. Most of the processes that grew the metal burn the ligands of Ru, Rh or Ir, and none confirms the model's growth from a chloride, or of a silicide or an aluminide.", "Against the tabulated enthalpies of 26 whole reactions of 12 precursors (halides, carbonyls and RuO₄), for each molecule of precursor, the mean absolute error was 1.57 eV (47% of the mean size) in rev-vdW-DF2, 1.59 (47%) in r²SCAN+rVV10, 1.94 (57%) in optB88-vdW and 1.76 (52%) in RPBE. Every one was too far uphill in every method, so the methods' spread doesn't show this error. VASP repeated three of them in all but RPBE, and was a further 0.05 to 0.36 eV uphill (2% to 13% of the error). In rev-vdW-DF2, 93 differences between them of over 0.3 eV (5.1 on average) were 15% off, and 95% had the right sign. So rev-vdW-DF2 missed our pass mark (0.5 eV and 15%). For 3 that burn two precursors' ligands, the mean absolute error was 5.53 eV (8.9% of the mean size) in rev-vdW-DF2, 4.46 (7.1%) in r²SCAN+rVV10, 5.67 (9.1%) in optB88-vdW and 4.88 (7.8%) in RPBE. So rev-vdW-DF2 missed our pass mark (the same).", "Against 15 barriers of small molecules on Ru, Rh, Ir and NiAl, derived from measurements (three are those of functionals that match molecular beams, one of them RPBE), the mean absolute error was 0.41 eV (46% of the mean size) in rev-vdW-DF2, 0.50 (55%) in r²SCAN+rVV10, 0.35 (39%) in optB88-vdW and 0.16 (18%) in RPBE. On average rev-vdW-DF2 put the 7 from the gas 0.56 eV (77%) too low, the 5 splittings on the surface 0.29 eV (31%) too low and the 3 recombinations 0.28 eV (22%) too high. In rev-vdW-DF2, 29 differences between them of over 0.2 eV (0.87 on average) were 58% off, and 86% had the right sign. So rev-vdW-DF2 missed our pass mark (0.2 eV and 25%, with differences under 50% off and 85% right in sign). RPBE met it. Trends between faces are barely tested. No measured case had a halogen, a precursor or a large ligand, or was on Mo or a silicide.", "Against 9 binding energies of H, O and small molecules on Ru, Rh and Ir, derived from measurements, the mean absolute error was 0.33 eV (29% of the mean size) in rev-vdW-DF2, 0.49 (43%) in r²SCAN+rVV10, 0.33 (29%) in optB88-vdW and 0.29 (25%) in RPBE. In rev-vdW-DF2, all of them were too strong. RPBE's error is mostly that of NH₃ and two alkanes, which it binds too weakly or not at all. In rev-vdW-DF2, 7 differences between them of over 0.2 eV (0.61 on average) were 25% off, and 100% had the right sign. So rev-vdW-DF2 missed our pass mark (0.2 eV and 25%, with differences under 50% off and 85% right in sign). Trends between faces are barely tested. No measured case had a halogen, a precursor or a large ligand, or was on Mo or a compound."], "this_network": {"fragments": 21, "steps": {"with a saddle": 23, "with an estimated top": 4, "dropped, since a fragment of theirs falls apart by itself": 1}, "layers": 4}, "how_steps_are_given": "Each functional's list is the reaction energy and the barrier (electronic, in eV), and log10 of the rate constant per second at 200, 300 and 400 °C. All are for the bare face, and count from reactants that lie apart, so crowding changes them. A rate is the constant times each reactant's coverage, and a landing's is for one site at its dose's pressure. The bonds and the prefactor are rev-vdW-DF2's, and the prefactor goes with the electronic barrier at 300 °C. The lists of fastest steps rank only scissions, chosen transfers and desorption, and not additions or most other reverse steps, which may be faster.", "cycle": {"simulation": "rev-vdW-DF2's at 400 °C", "outcome": "etching; a dose converts or removes nearly all of the main solid within reach, so the amounts may depend on that assumed depth", "route": "A closed route for one unit of film, which doesn't run at any useful rate. It's pieced together from the commonest steps in any of that simulation's cycles, with a preference for taking up a co-reactant and for ordinary by-products.", "net": {"reaction": "TiI4(g) + 3/2 [AlI3]2(g) + 13/2 H2(g) → Al3Ti(s) + 13 HI(g)", "electronic energy, and free energy at 200, 300 and 400 °C with each gas at 1 bar, in eV": {"rev-vdW-DF2": [12.53, 9.3, 8.72, 8.14], "r²SCAN+rVV10": [13.22, 9.99, 9.4, 8.83], "optB88-vdW": [13.55, 10.31, 9.73, 9.15], "RPBE": [11.79, 8.56, 7.97, 7.4]}, "agreement": "The functionals agree on the sign at 300 °C, where they differ by up to 1.76 eV, or 20% of its mean size.", "by_other_methods": {"about": "Enthalpy at 298 K, partly from measurement. The gases and the solid's free atoms are in each method, in Gaussians, with rev-vdW-DF2's vibrations. The atoms condense by their elements' measured enthalpies of sublimation (CRC Handbook, 2000), and a compound forms from its elements in rev-vdW-DF2. It has no spin–orbit coupling, whose lowering of a heavy atom would put deposition further downhill. No rate or simulation uses it. Against the tabulated enthalpies of 12 reductions of gaseous halides and oxides by H₂, the mean absolute error was 0.46 eV (20% of the mean size) in ωB97M-V, 0.55 (23%) in ωB97M(2) and 0.35 (15%) in CCSD(T). So ωB97M-V missed our pass mark (0.5 eV and 15%). On the 26 reactions by which the slabs' methods were checked, the mean absolute error was 0.72 eV (21% of the mean size) in ωB97M-V, 0.85 (25%) in ωB97M(2) and 0.32 (9.4%) in CCSD(T). On the 3 that burn ligands, the mean absolute error was 1.68 eV (2.7% of the mean size) in ωB97M-V, 1.68 (2.7%) in ωB97M(2) and 0.32 (2.1%) in CCSD(T) (on the 1 that gave a value). No scored case had Rh or Ir.", "enthalpy_at_25_°C_eV": {"CCSD(T)": 12.52, "ωB97M-V": 11.46, "ωB97M(2)": 12.79}}}, "doses": [{"dose": "TiI4", "sum": "2 Al3Ti(s) + TiI4(g) → 3 TiAl2(s) + 4 I*", "steps": [{"step": "TiI4(g) → TiI4*", "rev-vdW-DF2": [-2.44, 0.0, 3.5, 3.5, 3.5], "r²SCAN+rVV10": [-2.67, 0.0, 3.5, 3.5, 3.5], "optB88-vdW": [-2.42, 0.0, 3.5, 3.5, 3.5], "RPBE": [-1.05, 0.0, 3.5, 3.5, 3.5]}, {"step": "TiI4* → TiI3* + I*", "rev-vdW-DF2": [-0.1, 0.09, 11.6, 11.8, 11.9], "r²SCAN+rVV10": [-0.06, 0.04, 12.2, 12.2, 12.3], "optB88-vdW": [-0.08, 0.08, 11.7, 11.9, 12.0], "RPBE": [-0.22, 0.05, 12.1, 12.1, 12.2], "bonds_at_the_saddle": "Ti–I 3.66 Å", "log10_prefactor": 12.6}, {"step": "TiI3* → TiI2* + I*", "rev-vdW-DF2": [0.16, 0.33, 8.6, 9.2, 9.7], "r²SCAN+rVV10": [0.1, 0.3, 8.9, 9.5, 9.9], "optB88-vdW": [0.13, 0.27, 9.2, 9.7, 10.1], "RPBE": [0.01, 0.21, 9.9, 10.3, 10.6], "bonds_at_the_saddle": "Ti–I 4.68 Å", "log10_prefactor": 12.2}, {"step": "TiI2* → TiI* + I*", "rev-vdW-DF2": [0.56, 0.68, 5.0, 6.2, 7.1], "r²SCAN+rVV10": [0.5, 0.68, 4.9, 6.2, 7.1], "optB88-vdW": [0.55, 0.65, 5.3, 6.5, 7.3], "RPBE": [0.33, 0.6, 5.9, 7.0, 7.8], "bonds_at_the_saddle": "Ti–I 4.71 Å", "log10_prefactor": 12.2}, {"step": "TiI* → Ti* + I*", "rev-vdW-DF2": [0.76, 0.85, 3.4, 4.9, 6.0], "r²SCAN+rVV10": [0.86, 0.98, 2.0, 3.8, 5.0], "optB88-vdW": [0.76, 0.83, 3.5, 5.1, 6.1], "RPBE": [0.89, 0.95, 2.2, 4.0, 5.2], "bonds_at_the_saddle": "Ti–I 4.96 Å", "log10_prefactor": 12.4}, {"step": "Ti* → Ti(s)", "reaction_energy_eV": {"rev-vdW-DF2": -0.8, "r²SCAN+rVV10": -0.58, "optB88-vdW": -0.79, "RPBE": -0.67}}, {"step": "Al3Ti(s) → TiAl2(s) + Al*", "times": "2", "reaction_energy_eV": {"rev-vdW-DF2": 0.32, "r²SCAN+rVV10": 0.39, "optB88-vdW": 0.29, "RPBE": 0.32}}, {"step": "Ti(s) + Al* → TiAl(s)", "reaction_energy_eV": {"rev-vdW-DF2": -0.86, "r²SCAN+rVV10": -0.98, "optB88-vdW": -0.83, "RPBE": -0.83}}, {"step": "TiAl(s) + Al* → TiAl2(s)", "reaction_energy_eV": {"rev-vdW-DF2": -0.52, "r²SCAN+rVV10": -0.6, "optB88-vdW": -0.49, "RPBE": -0.5}}]}, {"dose": "AlI3", "sum": "3 TiAl2(s) + 3/2 [AlI3]2(g) → 3 Al3Ti(s) + 9 I*", "steps": [{"step": "[AlI3]2(g) → 2 AlI3*", "times": "3/2", "rev-vdW-DF2": [-3.86, 0.0, 3.1, 1.4, 0.2], "r²SCAN+rVV10": [-3.81, 0.0, 4.0, 2.5, 1.1], "optB88-vdW": [-3.72, 0.0, 3.4, 1.7, 0.4], "RPBE": [-2.08, 0.0, -0.9, -1.9, -2.6]}, {"step": "AlI3* → AlI2* + I*", "times": "3", "rev-vdW-DF2": [-0.03, 0.01, 12.2, 12.2, 12.2], "r²SCAN+rVV10": [-0.06, 0.0, 12.2, 12.2, 12.2], "optB88-vdW": [-0.04, 0.0, 12.2, 12.2, 12.2], "RPBE": [-0.14, 0.0, 12.2, 12.2, 12.2], "bonds_at_the_saddle": "Al–I 3.01 Å", "log10_prefactor": 12.3}, {"step": "AlI2* → AlI* + I*", "times": "3", "rev-vdW-DF2": [0.3, 0.3, 9.8, 10.2, 10.6], "r²SCAN+rVV10": [0.29, 0.29, 9.6, 10.1, 10.5], "optB88-vdW": [0.29, 0.29, 9.9, 10.3, 10.6], "RPBE": [0.2, 0.23, 10.0, 10.4, 10.7], "bonds_at_the_saddle": "Al–I 3.38 Å", "log10_prefactor": 12.9}, {"step": "AlI* → Al* + I*", "times": "3", "rev-vdW-DF2": [0.14, 0.52, 7.0, 7.9, 8.6], "r²SCAN+rVV10": [0.19, 0.62, 5.8, 7.0, 7.8], "optB88-vdW": [0.15, 0.52, 6.9, 7.9, 8.5], "RPBE": [0.2, 0.57, 6.4, 7.5, 8.2], "bonds_at_the_saddle": "Al–I 3.02 Å", "log10_prefactor": 12.5}, {"step": "TiAl2(s) + Al* → Al3Ti(s)", "times": "3", "reaction_energy_eV": {"rev-vdW-DF2": -0.32, "r²SCAN+rVV10": -0.39, "optB88-vdW": -0.29, "RPBE": -0.32}}]}, {"dose": "H2", "sum": "13/2 H2(g) + 13 I* → 13 HI(g)", "steps": [{"step": "H2(g) → H2*", "times": "13/2", "rev-vdW-DF2": [-0.05, 0.0, 5.8, 5.7, 5.7], "r²SCAN+rVV10": [-0.05, 0.0, 5.8, 5.7, 5.7], "optB88-vdW": [-0.06, 0.0, 5.8, 5.7, 5.7], "RPBE": [0.01, 0.01, 5.8, 5.7, 5.7]}, {"step": "H2* → 2 H*", "times": "13/2", "note": "Its top is the highest of several saddles.", "rev-vdW-DF2": [-0.25, 0.45, 5.3, 6.2, 6.7], "r²SCAN+rVV10": [-0.32, 0.46, 5.3, 6.2, 6.7], "optB88-vdW": [-0.21, 0.47, 5.2, 6.0, 6.6], "RPBE": [0.02, 0.55, 4.3, 5.3, 6.0], "bonds_at_the_saddle": "H–H 0.78 Å", "log10_prefactor": 10.2}, {"step": "H* + I* → HI*", "times": "13", "rev-vdW-DF2": [1.43, 1.43, -1.7, 0.9, 2.8], "r²SCAN+rVV10": [1.56, 1.56, -3.1, -0.2, 1.8], "optB88-vdW": [1.44, 1.44, -1.9, 0.7, 2.6], "RPBE": [1.28, 1.31, -0.5, 1.8, 3.5], "bonds_at_the_saddle": "I–H 1.74 Å", "log10_prefactor": 13.5}, {"step": "HI* → HI(g)", "times": "13", "rev-vdW-DF2": [0.3, 0.3, 11.6, 12.0, 12.3], "r²SCAN+rVV10": [0.28, 0.28, 11.9, 12.2, 12.5], "optB88-vdW": [0.34, 0.34, 11.2, 11.7, 12.0], "RPBE": [-0.02, 0.0, 13.0, 13.1, 13.1], "log10_prefactor": 14.7}]}]}, "competing_reactions": {"fastest_steps_of_each_reactant_and_ligand": {"TiI4*": [{"step": "TiI4* → TiI3* + I*", "values": "as above"}, {"step": "TiI4* + AlI2* → AlI3* + TiI3*", "note": "In DFT further bonds parted beyond its top.", "rev-vdW-DF2": [-0.07, 0.22, 10.1, 10.5, 10.8], "r²SCAN+rVV10": [0.0, 0.28, 9.5, 10.0, 10.4], "optB88-vdW": [-0.04, 0.24, 9.9, 10.4, 10.7], "RPBE": [-0.07, 0.54, 6.8, 7.8, 8.5], "bonds_at_the_saddle": "Ti–I 3.42 Å, I–Al 2.75 Å", "log10_prefactor": 12.5}, {"step": "TiI4* + Al* → TiI3* + AlI*", "rev-vdW-DF2": [-0.24, 0.29, 9.8, 10.3, 10.7], "r²SCAN+rVV10": [-0.25, 0.36, 9.0, 9.7, 10.2], "optB88-vdW": [-0.23, 0.28, 9.9, 10.4, 10.8], "RPBE": [-0.42, 0.29, 9.7, 10.3, 10.7], "bonds_at_the_saddle": "Ti–I 4.49 Å, I–Al 3.20 Å", "log10_prefactor": 12.9}, {"step": "TiI4* → TiI4(g)", "rev-vdW-DF2": [2.44, 2.44, -7.6, -3.3, -0.3], "r²SCAN+rVV10": [2.67, 2.67, -10.1, -5.3, -2.0], "optB88-vdW": [2.42, 2.42, -7.4, -3.1, -0.1], "RPBE": [1.05, 1.05, 7.1, 8.9, 10.1], "log10_prefactor": 18.1}], "AlI3*": [{"step": "AlI3* → AlI2* + I*", "values": "as above"}, {"step": "TiI4* + AlI3* → AlI4* + TiI3*", "note": "Its top isn't a converged saddle, but is held where a learned potential's was. In DFT further bonds parted beyond its top.", "rev-vdW-DF2": [0.98, 1.57, -3.3, -0.4, 1.7], "r²SCAN+rVV10": [1.05, 1.69, -4.5, -1.4, 0.8], "optB88-vdW": [0.83, 1.41, -1.6, 1.0, 2.9], "RPBE": [0.64, 1.69, -4.5, -1.4, 0.8], "log10_prefactor": 13.5}, {"step": "AlI3* → AlI3(g)", "rev-vdW-DF2": [2.43, 2.43, -8.1, -3.8, -0.8], "r²SCAN+rVV10": [2.47, 2.47, -8.6, -4.2, -1.1], "optB88-vdW": [2.38, 2.38, -7.5, -3.3, -0.4], "RPBE": [1.36, 1.36, 3.3, 5.7, 7.3], "log10_prefactor": 17.6}], "H2*": [{"step": "H2* → H2(g)", "rev-vdW-DF2": [0.05, 0.05, 11.3, 11.2, 11.1], "r²SCAN+rVV10": [0.05, 0.05, 11.3, 11.2, 11.2], "optB88-vdW": [0.06, 0.06, 11.1, 11.1, 11.0], "RPBE": [-0.01, 0.0, 11.9, 11.8, 11.6], "log10_prefactor": 11.7}, {"step": "H2* → 2 H*", "values": "as above"}, {"step": "H2* + I* → HI* + H*", "rev-vdW-DF2": [1.19, 1.47, -4.9, -2.4, -0.6], "r²SCAN+rVV10": [1.24, 1.51, -5.3, -2.7, -0.8], "optB88-vdW": [1.24, 1.51, -5.2, -2.6, -0.8], "RPBE": [1.3, 1.53, -5.5, -2.8, -0.9], "bonds_at_the_saddle": "H–H 2.23 Å, H–I 1.66 Å", "log10_prefactor": 10.6}]}, "the_precursor_alone": {"about": "One dose and purge of the precursor on the clean face at 400 °C, in rev-vdW-DF2's simulation.", "gases_given_off_less_taken_up_per_nm2": {"TiI3(g)": 46, "TiI4(g)": -43, "AlI3(g)": 10, "AlI(g)": 0.3}, "left_on_each_nm2": {"I*": 1.8, "TiI3*": 0.4, "AlI2*": 0.39, "TiI2*": 0.23}, "one_of_its_routes": "1/12 Al3Ti(s) + TiI4(g) → 1/4 AlI3(g) + 13/12 TiI3(g)", "steps": [{"step": "TiI4(g) → TiI4*", "values": "as above"}, {"step": "TiI4* → TiI3* + I*", "values": "as above"}, {"step": "TiI3* → TiI3(g)", "times": "13/12", "rev-vdW-DF2": [3.04, 3.04, -13.8, -8.3, -4.5], "r²SCAN+rVV10": [3.02, 3.02, -13.5, -8.1, -4.3], "optB88-vdW": [2.97, 2.97, -13.0, -7.7, -3.9], "RPBE": [1.77, 1.77, -0.2, 2.9, 5.0], "log10_prefactor": 18.5}, {"step": "1/3 Al3Ti(s) → 1/3 Ti(s) + Al*", "times": "1/4", "reaction_energy_eV": {"rev-vdW-DF2": 0.56, "r²SCAN+rVV10": 0.66, "optB88-vdW": 0.54, "RPBE": 0.55}}, {"step": "Ti(s) → Ti*", "times": "1/12", "reaction_energy_eV": {"rev-vdW-DF2": 0.8, "r²SCAN+rVV10": 0.58, "optB88-vdW": 0.79, "RPBE": 0.67}}, {"step": "Al* + I* → AlI*", "times": "1/4", "rev-vdW-DF2": [-0.14, 0.38, 8.3, 9.0, 9.5], "r²SCAN+rVV10": [-0.19, 0.43, 7.7, 8.5, 9.1], "optB88-vdW": [-0.15, 0.38, 8.3, 9.0, 9.5], "RPBE": [-0.2, 0.37, 8.4, 9.0, 9.5], "bonds_at_the_saddle": "Al–I 3.02 Å", "log10_prefactor": 12.3}, {"step": "AlI* + I* → AlI2*", "times": "1/4", "rev-vdW-DF2": [-0.3, 0.0, 12.8, 12.7, 12.6], "r²SCAN+rVV10": [-0.29, 0.0, 12.5, 12.5, 12.5], "optB88-vdW": [-0.29, 0.0, 12.7, 12.6, 12.6], "RPBE": [-0.2, 0.04, 11.9, 11.9, 12.0], "bonds_at_the_saddle": "Al–I 3.38 Å", "log10_prefactor": 12.7}, {"step": "AlI2* + I* → AlI3*", "times": "1/4", "rev-vdW-DF2": [0.03, 0.03, 11.8, 11.9, 12.0], "r²SCAN+rVV10": [0.06, 0.07, 11.5, 11.6, 11.7], "optB88-vdW": [0.04, 0.05, 11.7, 11.8, 11.9], "RPBE": [0.14, 0.15, 10.6, 10.9, 11.1], "bonds_at_the_saddle": "Al–I 3.01 Å", "log10_prefactor": 12.2}, {"step": "AlI3* → AlI3(g)", "times": "1/4", "values": "as above"}, {"step": "Ti* + I* → TiI*", "times": "1/12", "rev-vdW-DF2": [-0.76, 0.09, 11.2, 11.4, 11.5], "r²SCAN+rVV10": [-0.86, 0.12, 10.9, 11.1, 11.3], "optB88-vdW": [-0.76, 0.07, 11.5, 11.6, 11.7], "RPBE": [-0.89, 0.06, 11.5, 11.6, 11.7], "bonds_at_the_saddle": "Ti–I 4.96 Å", "log10_prefactor": 12.2}, {"step": "TiI* + I* → TiI2*", "times": "1/12", "rev-vdW-DF2": [-0.56, 0.12, 11.0, 11.2, 11.4], "r²SCAN+rVV10": [-0.5, 0.18, 10.3, 10.7, 10.9], "optB88-vdW": [-0.55, 0.1, 11.3, 11.4, 11.6], "RPBE": [-0.33, 0.27, 9.5, 10.0, 10.3], "bonds_at_the_saddle": "Ti–I 4.71 Å", "log10_prefactor": 12.3}, {"step": "TiI2* + I* → TiI3*", "times": "1/12", "rev-vdW-DF2": [-0.16, 0.17, 10.3, 10.6, 10.9], "r²SCAN+rVV10": [-0.1, 0.2, 10.0, 10.4, 10.6], "optB88-vdW": [-0.13, 0.14, 10.6, 10.9, 11.1], "RPBE": [-0.01, 0.21, 9.9, 10.3, 10.6], "bonds_at_the_saddle": "Ti–I 4.68 Å", "log10_prefactor": 12.1}]}, "by_thermodynamics": {"about": "Each reactant's most favourable overall reaction by itself or with the film, whatever its rate, among the calculated solids and this network's gases, by rev-vdW-DF2's free energy at 300 °C.", "TiI4": "none", "AlI3": "none", "H2": "none"}, "decomposition_in_the_gas": {"method": "Single points in Gaussian bases in our DFT code, on PBE0-D3(BJ) structures, for the single steps that a search with the learned potential OrbMol-v2 found likeliest. Saddles have transition-state theory's rates, and bonds that break without one a ceiling, from rejoining at every collision. The rates are for 10 Pa of the vapour in 100 Pa of N2, and are forward ones alone, so less is lost where the products rejoin. Surfaces, chains and routes of several steps aren't counted, and can be far faster. Against 5 measured rates of silanes' and aluminium alkyls' eliminations at high pressure, the rates were off by a mean factor of 18.1 in ωB97M-V, 19.8 in PBE0-D3(BJ) and 86.0 in r²SCAN-D4. As free-energy barriers, in ωB97M-V, 8 differences between them of over 0.2 eV (0.68 on average) were 29% off, and 100% had the right sign. So ωB97M-V missed our pass mark (tenfold, with differences under 50% off and 85% right in sign). No transition metal's rate was checked, nor the slowing at low pressure. These rates aren't in the simulation.", "TiI4": {"fastest_at_400_°C": "TiI4 → TiI3 + I", "doubts": ["Some of these results are doubtful; see the notes after them."], "log10 of a ceiling on the calculated channels' forward rate per second at 200, 300 and 400 °C": {"ωB97M-V": [-5.8, -2.7, -0.6], "PBE0-D3(BJ)": [-9.5, -5.7, -3.1], "r²SCAN-D4": [-12.3, -7.9, -4.9], "ωB97M(2)": [-12.8, -8.3, -5.2], "CCSD(T)": [-11.4, -7.2, -4.3]}, "notes_on_the_results": {"doubts": ["ωB97M-V's energy of TiI4 → TiI3 + I is 59 kJ/mol below CCSD(T)'s 280 (both electronic), so the main value is unsure."]}}, "AlI3": {"fastest_at_400_°C": "AlI3 → AlI2 + I", "log10 of a ceiling on the calculated channels' forward rate per second at 200, 300 and 400 °C": {"ωB97M-V": [-21.0, -15.3, -11.3], "PBE0-D3(BJ)": [-20.9, -15.2, -11.2], "r²SCAN-D4": [-20.4, -14.8, -10.9], "ωB97M(2)": [-22.0, -16.1, -12.0], "CCSD(T)": [-21.9, -16.1, -12.0]}, "notes_on_the_results": {"doubts": ["The splitting of Al2I6 isn't counted as decomposition. In ωB97M-V, 14.1% of the formula units in 10 Pa are single AlI3 at 100 °C, and 100% at 400 °C. The total lacks their reactions with each other, and the oligomers' own channels."]}}, "H2": {"fastest_at_400_°C": "H2 → 2 H", "log10 of a ceiling on the calculated channels' forward rate per second at 200, 300 and 400 °C": {"ωB97M-V": [-39.8, -31.6, -25.8], "PBE0-D3(BJ)": [-38.0, -30.1, -24.5], "r²SCAN-D4": [-39.4, -31.3, -25.6], "ωB97M(2)": [-39.8, -31.6, -25.8], "CCSD(T)": [-40.2, -31.9, -26.1]}}}}, "simulated_growth": {"about": "Simulated every 25 °C. Growth is the metal's atoms a nm² in the last cycle, and counts from 0.15. It's unlimited, as in chemical vapour deposition, if it's over 30 or if a dose of the precursor by itself still deposits over a quarter as much after 200 to 1,900 s of it, on the shared steps, which lack any traps or routes that this cycle's add. That deposit may then still be changing, by tenfold or more. What one reactant deposits otherwise is named at about that share, and etching is a net loss of the metal. Such rates assume an endless supply of gas. Self-limited growth needn't be saturated, since the cycle may clear the residues that stop a reactant by itself. A window is where growth is self-limited, the metal's share of the deposit is within 9 at.% of the film's, the precursor doesn't go on depositing with its residues, and no foreign solid is named. One is named only if it's favoured at the end of every dose (in unlimited growth, of the precursor's), among the elements and the incomplete set of compounds, nearly all binary, that were calculated. The face also has to hold over one atom a nm² of each of its foreign elements, even if only in whole ligands, so a solid may be favoured within a window too. Of several, the one that gains most for each of its atoms is named, though another may be more stable. All four functionals put every checked deposition from a halide, a carbonyl or RuO4 too far uphill, by about half of its enthalpy's mean size, so a lack of growth, or etching, may be false even where they agree.", "doubt": "TiI3 (which is assumed to be as volatile as TiBr3) leaves as fast as its vapour pressure in the model allows at 200 to 275 °C in r²SCAN+rVV10; 200 to 225 °C in optB88-vdW. That rate is an upper bound, and the pressure can be several powers of ten off, so any etching, onset or end of growth there is unsure. In rev-vdW-DF2 at 275 to 400 °C a dose converts or removes nearly all of the main solid in the one layer within reach, so with a deeper reach it might go on.", "rev-vdW-DF2": {"outcomes": {"50 to 250 °C": "no growth of Al3Ti", "275 to 650 °C": "etching; a dose converts or removes nearly all of the main solid within reach, so the amounts may depend on that assumed depth"}, "°C": [100, 150, 200, 250, 300, 350, 400], "Ti in a cycle": [0, 0, 0, -0.065, -0.99, -3.8, -3.8], "Al in a cycle": [0, 0, -0.011, -0.19, -3.0, -11, -11], "Ti from the precursor alone": [0, 0, -0.011, -0.039, "etches all within reach", "etches all within reach", "etches all within reach"], "at_250_°C_where_the_cycles_give_no_growth": {"left_on_each_nm2": {"I*": 4.2, "AlI2*": 2.9, "AlI3*": 0.26, "TiI3*": 0.058}}}, "r²SCAN+rVV10": {"outcomes": {"50 to 150 °C": "no growth of Al3Ti", "175 to 225 °C": "no growth of Al3Ti; a dose converts or removes nearly all of the main solid within reach, so the amounts may depend on that assumed depth", "250 to 650 °C": "etching; a dose converts or removes nearly all of the main solid within reach, so the amounts may depend on that assumed depth"}, "°C": [100, 150, 200, 250, 300, 350, 400], "Ti in a cycle": [0, 0, -0.0078, -0.44, -3.7, -3.8, -3.8], "Al in a cycle": [0, 0, -0.024, -1.3, -11, -11, -11], "Ti from the precursor alone": [0, -0.013, -0.022, "etches all within reach", "etches all within reach", "etches all within reach", "etches all within reach"], "at_225_°C_where_the_cycles_give_no_growth": {"left_on_each_nm2": {"I*": 4.1, "AlI2*": 3.1, "AlI3*": 0.14, "TiI3*": 0.064}}}, "optB88-vdW": {"outcomes": {"50 to 225 °C": "no growth of Al3Ti", "250 to 650 °C": "etching; a dose converts or removes nearly all of the main solid within reach, so the amounts may depend on that assumed depth"}, "°C": [100, 150, 200, 250, 300, 350, 400], "Ti in a cycle": [0, 0, -0.012, -0.3, -3.8, -3.8, -3.8], "Al in a cycle": [0, 0, -0.036, -0.91, -11, -11, -11], "Ti from the precursor alone": [0, 0, -0.0059, "etches all within reach", "etches all within reach", "etches all within reach", "etches all within reach"], "at_225_°C_where_the_cycles_give_no_growth": {"left_on_each_nm2": {"I*": 4.1, "AlI2*": 3.0, "AlI3*": 0.21, "TiI3*": 0.088}}}, "RPBE": {"outcomes": {"50 to 150 °C": "no growth of Al3Ti", "175 °C": "etching", "200 to 650 °C": "etching; a dose converts or removes nearly all of the main solid within reach, so the amounts may depend on that assumed depth"}, "°C": [100, 150, 200, 250, 300, 350, 400], "Ti in a cycle": [0, -0.14, -1.6, -3.8, -3.8, -3.8, -3.8], "Al in a cycle": [-0.014, -0.41, -4.8, -11, -11, -11, -11], "Ti from the precursor alone": [0.011, "etches all within reach", "etches all within reach", "etches all within reach", "etches all within reach", "etches all within reach", "etches all within reach"], "where_the_film_loses_almost_only_Al,_which_can't_last": "75 °C", "at_150_°C_where_the_cycles_give_no_growth": {"left_on_each_nm2": {"I*": 0.66, "AlI2*": 0.086}}}, "rev-vdW-DF2, if every adsorbate crowds every other": {"50 to 275 °C": "no growth of Al3Ti", "300 to 650 °C": "etching; a dose converts or removes nearly all of the main solid within reach, so the amounts may depend on that assumed depth"}, "rev-vdW-DF2, if a metal atom can join or leave the film with one halogen, as at a kink": {"50 to 75 °C": "no growth of Al3Ti", "100 to 225 °C": "no growth of Al3Ti; a dose converts or removes nearly all of the main solid within reach, so the amounts may depend on that assumed depth", "250 to 650 °C": "etching; a dose converts or removes nearly all of the main solid within reach, so the amounts may depend on that assumed depth"}}, "one_simulated_cycle": {"about": "Cycle 3 of rev-vdW-DF2's simulation at 400 °C, on each nm². Only the largest amounts are given.", "doses": [{"dose": "TiI4", "gases_given_off_less_taken_up": {"TiI3(g)": 45, "TiI4(g)": -42, "AlI3(g)": 10, "AlI(g)": 0.28}, "left_after_its_purge": {"I*": 1.8, "TiI3*": 0.39, "AlI2*": 0.37, "TiI2*": 0.22}, "change_in_solids": {"Al3Ti(s)": -3.7, "TiAl2(s)": 0.11, "TiAl(s)": 0.023}}, {"dose": "AlI3", "gases_given_off_less_taken_up": {"AlI(g)": 3.6, "AlI3(g)": -2.9, "TiI4(g)": 0.79, "I2(g)": 0.67, "I(g)": 0.098}, "left_after_its_purge": {"I*": 4.5, "AlI3*": 0.15}, "change_in_solids": {"TiAl2(s)": -0.11, "Al3Ti(s)": -0.048, "TiAl(s)": -0.023}}, {"dose": "H2", "gases_given_off_less_taken_up": {"HI(g)": 2.2, "H2(g)": -1.1, "AlI(g)": 0.045, "AlI3(g)": 0.041}, "left_after_its_purge": {"I*": 2.4, "AlI2*": 0.051}, "change_in_solids": {}}]}, "simulated_window_up_to_400_°C": {"rev-vdW-DF2": "none", "r²SCAN+rVV10": "none", "optB88-vdW": "none", "RPBE": "none", "agreement": "No functional has one.", "rev-vdW-DF2, if every adsorbate crowds every other": "none", "rev-vdW-DF2, if a metal atom can join or leave the film with one halogen, as at a kink": "none"}}